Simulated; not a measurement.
{"formula": "Ti3Co", "space_group": "Cmcm", "property": "plasma frequency and Fermi velocity", "method": {"name": "r²SCAN", "program": "The DFT code and BoltzTraP2 26.3.1", "known_error": "In our tests on 28 metals, its plasma frequencies missed the measured ones by 13% in the median and were mostly too high, most of all in the magnets Fe and FeSn, at 1.7 and 2.6 times the measured."}, "notes": ["BoltzTraP2 interpolated the bands from 990 irreducible k-points. The sums over the Fermi surface are at 300 K, without spin–orbit coupling. The plasma frequency is Drude's, unscreened. All electrons are taken to have one mean free path λ, which isn't calculated. Correlations that make electrons heavier are left out.", "These are the figures of the magnetic order that is given, and can change much with that order.", "The remaining notes are on the crystal's structure and ground state.", "r²SCAN puts the magnetic metals Cr, Fe and Co too low in energy beside many of their compounds, so one that has been made can seem unstable, most of all where that element is among its competing phases.", "r²SCAN can give a metal moments that are too large, or that the real one lacks, and can choose the wrong order."], "caution": "The crystal's structure or ground state is in some doubt; see the notes after the results.", "values": {"plasma_frequency_eV": 1.61, "rms_fermi_velocity_1e5_m_per_s": 1.43, "resistivity_times_mean_free_path_1e-16_ohm_m2": 30.0, "lowest_plasma_frequency_eV": 1.04, "highest_plasma_frequency_eV": 1.88, "resistivity_times_mean_free_path_along_best_axis_1e-16_ohm_m2": 22.7, "resistivity_times_mean_free_path_along_worst_axis_1e-16_ohm_m2": 65.1}, "structure": {"cell": {"a": 2.901, "b": 9.992, "c": 8.476}, "sites": [["Ti", "4c", 0, 0.0745, 0.25], ["Ti", "8f", 0, 0.3693, 0.0522], ["Co", "4c", 0, 0.7718, 0.25]], "relaxed_in": "r²SCAN", "starting_structure": "a calculated one from the Alexandria database"}, "ground_state": {"method": "r²SCAN", "program": "dft", "energy_above_hull_meV_per_atom": 66, "magnetic_order": "antiferromagnetic", "kind_of_order_is_decided_in_this_method": false}, "notes_on_the_results": {"notes": ["The plasma frequency is 1.88 eV along a, 1.78 along c and 1.04 along b, with a root mean square of 1.61. On their own k-mesh, these sums have 0.74 states per eV and atom at the Fermi level.", "The resistivity times λ is 22.7 × 10⁻¹⁶ Ω m² along a, 24.6 along c and 65.1 along b, with a harmonic mean of 30.0.", "The remaining notes are on the crystal's structure and ground state.", "The magnetic order is undecided, since the lowest states are too close to rank with confidence."]}, "run_times": {"this_property": ["r²SCAN single point with band energies, 9 runs (16 atoms, 400 k-points, spin-polarised): from 38 s (bands at 66 k-points) to 73 s (bands at 320 k-points) on 16 vCPUs (AMD EPYC), summing to 8.3 min.", "BoltzTraP2, band interpolation and Boltzmann transport, 4 runs (16 atoms): from 5 s (32 bands, 159 irreducible k-points) to 16 s (32 bands, 990 irreducible k-points) on 4 vCPUs (AMD EPYC), summing to 36 s.", "Together these used 2.3 vCPU-hours."]}}